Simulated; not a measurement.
{"material": "amorphous SiO₂/largely crystalline HfO₂ with an oxide layer of 50% Be and 50% Ho, at 10.9×10¹⁴ cations/cm²", "family": "thinner and thicker dipole layers between amorphous silica and largely crystalline hafnia", "design": {"dopant": "Ho", "codopant": "Be", "share": 50, "cations": 12}, "added_cations_1e14_per_cm2": {"Be": 5.44, "Ho": 5.44}, "method": "Learned potentials made this structure. NEP89 quenched the two films, and PET-MAD relaxed them, and then, with every mass set to 25 u, melted the middle of the stack at 5000 K, held it at 3200 K for 4.5 ps, cooled it to 1400 K in 9 ps and then to 100 K, and relaxed it. r²SCAN in our DFT code at 500 eV (PAW, Γ point, dipole correction) then relaxed it for up to 12 steps, towards 0.12 eV/Å. Atoms tagged 0 stayed where the potentials put them, and those tagged 2 moved as one body. The undoped stacks' and crystalline oxides' values were calculated beforehand in our DFT code, with the same PAW files. A threshold shift is the vacuum step of a blank, which is the same stack with a layer of HfO₂, less this stack's. The learned potential is poor for open 4f shells, so it melted Y in place of Ho, and only the DFT relaxation tells the two apart. There Ho is trivalent, with its 4f electrons held in the core, so their levels are left out of the gap. The blank's layer has as many cations as this one. What HSE06 adds to the blank is taken from a blank with eight. No cell was tested for whether bonds still join the silica to the hafnia.", "check_against_measurements": "At this dose the method failed its check. With La, Al and Y, mean shifts from the blank were 0.37 V off, where predicting no shift gives 0.29, though the three came out in the measured order. From the stack with no layer, which wasn't the check's zero, they were 0.20 V off. The measured values were interpolated or scaled from other doses, and the other elements and quantities are unchecked at this one. No measured shift was compared for Be. No measured shift was compared for Ho.", "limits": "There is no silicon channel, gate metal or fixed charge, and the layer was put at the interface by hand. The potentials have no explicit long-range electrostatics. PET-MAD's energies favour large dipoles more than r²SCAN's do, so it probably exaggerates differences between layers. The slab's free faces can set its gap. The melt's height is fixed by an assumed volume for each oxide, which the added thickness mostly repeats.", "note": "This is one small glass. Its step scatters from glass to glass by 0.6 to 1.2 V, depending on the layer, so only the mean of many is a prediction. A state's shares are as our DFT code divides it among the atoms, and another division would give other shares.", "caution": "Some of these results are doubtful; see the notes after them.", "zero_of_the_shifts": "The blank only adds HfO₂ to HfO₂, which should shift nothing, yet its vacuum step lies 0.41 ± 0.05 V from that of the stack with no layer, for an unknown cause. So the zero of these shifts is unsure by about that much, and those from the blank were mostly more negative than the measured ones. This layer's mean shift is negative from the blank and positive from the stack with no layer, so the calculation doesn't show which way it moves a threshold.", "threshold_shift_of_all_cells_V": {"mean": -0.375, "standard_error": 0.075, "cells": 128, "mean_from_the_stack_with_no_layer": 0.035}, "r2SCAN": {"vacuum_step_hafnia_less_silica_eV": -1.242, "slab_gap_eV": 3.991, "highest_filled_state_shares": {"O": 0.93, "Si": 0.0, "Hf": 0.04, "Ho": 0.01, "Be": 0.03}, "lowest_empty_state_shares": {"O": 0.48, "Si": 0.0, "Hf": 0.38, "Ho": 0.13, "Be": 0.01}, "threshold_shift_V": -0.803, "largest_force_left_eV_per_angstrom": 0.099, "dopants": {"Be": {"effective_coordination_number": 3.07, "oxygen_bond_angstrom": 1.558, "share_of_its_oxygens_on_Si": 0.5, "share_of_its_oxygens_on_Hf": 0.39}, "Ho": {"effective_coordination_number": 5.61, "oxygen_bond_angstrom": 2.273, "share_of_its_oxygens_on_Si": 0.32, "share_of_its_oxygens_on_Hf": 0.61}}, "Si_O_Si_bridges": 43, "oxygens_on_one_Si": 10, "O_O_bonds": 0}, "structure_from_the_learned_potentials": {"cell_angstrom": [10.5, 10.5, 29.0], "elements": "O O O O Si O O Si O O O Si O O Si O O Si O O O O O O O O O O Si O Si O Si O O Si O Si O O O O Si O Si O O Si O O Si Si Si O O Si O O O O O Si Si O Si Si O Si Si Si O O O O O O O O O O Hf Hf Hf Hf Hf O Hf O O Hf Hf O O O O O O O O Hf O O O Hf Hf O Hf O O Hf Hf O Hf O O Hf O O O O O O Hf O O Hf Hf Hf O O Hf Hf Hf O Hf O O O O O O O O O O O O Ho O Be O Ho Be O Be O Ho O O O Ho Ho O Be Be Be O O O Ho O", "tags": "010000101011000010001100101101100111011101101010101010001111111000110110212121212221211122121222221122121221111222212111122112112111222211111221111111111111111111111111111", "positions_angstrom": [[1.927, 1.31, 7.567], [7.747, 7.782, 10.006], [3.949, 4.829, 5.796], [0.362, 1.265, 5.446], [1.901, 1.433, 5.934], [4.692, 8.739, 5.312], [2.604, 9.087, 16.561], [2.369, 4.428, 5.926], [0.988, 2.639, 14.962], [0.579, 6.617, 7.37], [0.664, 6.3, 11.825], [0.683, 7.541, 12.854], [9.398, 4.539, 7.147], [5.057, 4.369, 7.997], [8.849, 8.543, 5.992], [2.846, 0.21, 5.42], [10.28, 8.339, 9.893], [0.757, 1.27, 8.684], [10.086, 7.746, 5.27], [2.122, 8.178, 5.791], [10.2, 10.492, 11.523], [6.071, 0.612, 14.805], [7.41, 8.107, 5.359], [7.438, 3.297, 8.372], [5.618, 3.513, 10.392], [5.612, 6.641, 6.606], [5.139, 7.932, 9.5], [5.032, 0.053, 9.506], [5.364, 5.053, 6.566], [3.581, 2.318, 14.683], [5.866, 3.119, 11.925], [6.166, 9.104, 7.43], [8.04, 3.655, 6.895], [1.976, 4.293, 10.942], [0.018, 5.214, 9.451], [8.834, 8.591, 9.158], [9.86, 1.13, 7.879], [0.645, 9.469, 10.7], [3.366, 1.964, 10.36], [0.813, 2.368, 9.856], [2.357, 2.89, 5.372], [3.83, 10.223, 11.857], [8.823, 2.958, 12.22], [6.804, 4.389, 6.085], [2.101, 1.94, 14.051], [1.598, 4.3, 7.382], [6.026, 6.779, 11.79], [5.981, 8.136, 6.122], [8.407, 1.814, 11.12], [1.528, 5.65, 5.171], [4.39, 0.798, 10.801], [9.491, 1.085, 6.292], [6.239, 4.173, 9.079], [8.904, 10.156, 5.84], [3.611, 9.394, 7.618], [0.962, 7.053, 5.852], [7.341, 3.715, 12.382], [8.449, 10.147, 9.564], [9.846, 4.06, 11.644], [1.268, 10.392, 9.518], [6.697, 5.658, 9.45], [8.662, 0.222, 11.082], [6.332, 7.033, 10.236], [8.875, 8.168, 7.566], [4.966, 9.235, 8.509], [0.256, 5.11, 7.885], [1.51, 8.747, 11.951], [2.029, 2.682, 10.932], [3.306, 9.262, 6.018], [0.493, 4.979, 10.97], [5.583, 1.48, 11.804], [8.444, 2.309, 6.072], [2.42, 6.584, 23.767], [4.178, 0.193, 18.182], [2.415, 1.335, 23.77], [3.955, 8.142, 18.721], [5.917, 9.024, 23.825], [0.778, 0.236, 18.125], [4.164, 1.374, 21.815], [9.364, 4.128, 16.648], [9.418, 5.213, 22.295], [4.168, 2.628, 23.399], [0.669, 7.876, 23.397], [7.607, 1.526, 19.511], [7.666, 7.877, 23.397], [3.946, 2.757, 17.684], [0.546, 6.349, 19.454], [9.42, 0.21, 20.16], [7.667, 1.377, 21.815], [0.668, 2.626, 23.398], [0.579, 1.441, 19.699], [2.418, 9.025, 23.829], [9.273, 1.329, 15.921], [0.669, 4.098, 22.009], [0.664, 1.376, 21.813], [2.418, 3.776, 23.827], [9.416, 6.581, 23.767], [7.665, 6.627, 21.812], [5.943, 5.291, 20.24], [2.394, 9.467, 18.502], [5.916, 6.583, 23.767], [9.418, 3.772, 23.82], [9.454, 2.604, 19.097], [2.42, 10.463, 22.3], [5.842, 9.254, 18.681], [5.917, 1.334, 23.77], [5.917, 5.213, 22.296], [8.528, 9.241, 16.101], [0.632, 4.56, 18.336], [7.487, 6.362, 19.571], [7.573, 0.598, 16.207], [7.667, 9.35, 22.009], [5.918, 10.463, 22.3], [9.418, 9.021, 23.821], [5.918, 3.775, 23.824], [4.098, 1.642, 19.611], [4.165, 6.624, 21.81], [9.696, 8.006, 13.141], [3.953, 9.036, 14.096], [5.734, 9.21, 16.629], [7.277, 5.1, 17.919], [4.167, 4.098, 22.01], [4.167, 7.875, 23.397], [5.899, 0.194, 20.159], [4.432, 5.272, 18.181], [7.668, 2.628, 23.398], [7.108, 7.79, 15.983], [2.661, 4.282, 18.108], [4.168, 9.348, 22.01], [1.024, 8.283, 19.349], [5.788, 3.699, 17.56], [4.365, 6.523, 19.765], [9.419, 10.463, 22.298], [0.671, 9.349, 22.011], [2.418, 5.213, 22.297], [7.667, 4.099, 22.008], [6.02, 7.782, 20.049], [7.54, 7.811, 18.12], [9.313, 5.666, 20.152], [7.63, 10.406, 18.278], [7.821, 9.854, 12.172], [9.418, 1.331, 23.77], [0.666, 6.624, 21.813], [2.463, 5.59, 19.934], [5.853, 2.684, 19.589], [5.403, 6.722, 15.299], [2.27, 2.711, 19.554], [0.208, 5.744, 15.993], [5.693, 3.869, 15.582], [8.368, 8.648, 13.089], [2.454, 0.218, 20.193], [3.314, 7.342, 15.471], [4.747, 3.3, 14.523], [1.416, 7.084, 14.232], [2.929, 9.82, 13.135], [2.306, 5.519, 16.506], [3.989, 0.197, 15.779], [9.234, 2.393, 13.608], [7.154, 8.174, 13.945], [1.862, 2.236, 12.46], [5.798, 9.778, 13.115], [6.463, 5.732, 13.711], [4.985, 3.873, 13.051], [8.14, 5.006, 16.614], [9.848, 3.695, 18.031], [9.995, 2.188, 14.913], [7.085, 2.15, 17.493], [10.173, 6.982, 17.682], [8.108, 6.027, 15.454], [9.578, 9.193, 18.074], [2.223, 0.315, 14.128]]}, "structure_after_r2SCAN": {"cell_angstrom": [10.5, 10.5, 29.0], "elements": "O O O O Si O O Si O O O Si O O Si O O Si O O O O O O O O O O Si O Si O Si O O Si O Si O O O O Si O Si O O Si O O Si Si Si O O Si O O O O O Si Si O Si Si O Si Si Si O O O O O O O O O O Hf Hf Hf Hf Hf O Hf O O Hf Hf O O O O O O O O Hf O O O Hf Hf O Hf O O Hf Hf O Hf O O Hf O O O O O O Hf O O Hf Hf Hf O O Hf Hf Hf O Hf O O O O O O O O O O O O Ho O Be O Ho Be O Be O Ho O O O Ho Ho O Be Be Be O O O Ho O", "tags": "010000101011000010001100101101100111011101101010101010001111111000110110212121212221211122121222221122121221111222212111122112112111222211111221111111111111111111111111111", "positions_angstrom": [[1.927, 1.31, 7.567], [7.697, 7.777, 10.012], [3.949, 4.829, 5.796], [0.362, 1.265, 5.446], [1.901, 1.433, 5.934], [4.692, 8.739, 5.312], [2.18, 9.053, 16.219], [2.369, 4.428, 5.926], [0.749, 2.53, 14.905], [0.579, 6.617, 7.37], [0.428, 6.384, 11.718], [0.413, 7.588, 12.781], [9.398, 4.539, 7.147], [5.057, 4.369, 7.997], [8.849, 8.543, 5.992], [2.846, 0.21, 5.42], [10.209, 8.403, 9.852], [0.757, 1.27, 8.684], [10.086, 7.746, 5.27], [2.122, 8.178, 5.791], [10.019, 10.546, 11.442], [5.741, 0.522, 14.535], [7.41, 8.107, 5.359], [7.438, 3.297, 8.372], [5.591, 3.475, 10.316], [5.612, 6.641, 6.606], [5.11, 7.922, 9.467], [4.971, 0.074, 9.461], [5.364, 5.053, 6.566], [3.318, 2.219, 14.506], [5.716, 3.022, 11.834], [6.166, 9.104, 7.43], [8.04, 3.655, 6.895], [1.822, 4.354, 10.99], [-0.079, 5.195, 9.427], [8.751, 8.604, 9.137], [9.86, 1.13, 7.879], [0.516, 9.536, 10.685], [3.264, 2.058, 10.309], [0.735, 2.441, 9.775], [2.357, 2.89, 5.372], [3.563, 10.22, 11.671], [8.652, 2.933, 12.152], [6.804, 4.389, 6.085], [1.824, 1.856, 13.921], [1.598, 4.3, 7.382], [5.872, 6.632, 11.653], [5.981, 8.136, 6.122], [8.251, 1.856, 10.987], [1.528, 5.65, 5.171], [4.213, 0.809, 10.697], [9.491, 1.085, 6.292], [6.247, 4.165, 9.051], [8.904, 10.156, 5.84], [3.611, 9.394, 7.618], [0.962, 7.053, 5.852], [7.15, 3.624, 12.397], [8.304, 10.151, 9.482], [9.66, 4.103, 11.658], [1.254, 10.442, 9.565], [6.736, 5.651, 9.359], [8.475, 0.256, 10.996], [6.291, 6.986, 10.165], [8.875, 8.168, 7.566], [4.966, 9.235, 8.509], [0.256, 5.11, 7.885], [1.337, 8.801, 11.96], [1.909, 2.746, 10.883], [3.306, 9.262, 6.018], [0.321, 5.001, 10.965], [5.419, 1.406, 11.713], [8.444, 2.309, 6.072], [1.937, 6.473, 23.385], [3.746, 0.083, 17.83], [1.933, 1.223, 23.388], [3.486, 8.006, 18.311], [5.434, 8.913, 23.444], [0.314, 0.1, 17.783], [3.682, 1.263, 21.434], [8.941, 3.994, 16.241], [8.935, 5.102, 21.914], [3.685, 2.516, 23.018], [0.186, 7.765, 23.016], [7.163, 1.408, 19.169], [7.184, 7.766, 23.016], [3.546, 2.658, 17.364], [0.088, 6.227, 19.082], [8.948, 0.094, 19.786], [7.184, 1.266, 21.433], [0.185, 2.515, 23.017], [0.119, 1.332, 19.322], [1.935, 8.913, 23.448], [9.0, 1.235, 15.824], [0.186, 3.987, 21.628], [0.181, 1.264, 21.432], [1.935, 3.664, 23.446], [8.933, 6.47, 23.386], [7.182, 6.515, 21.431], [5.477, 5.184, 19.852], [1.939, 9.364, 18.143], [5.433, 6.472, 23.386], [8.935, 3.661, 23.439], [9.008, 2.508, 18.742], [1.937, 10.352, 21.919], [5.386, 9.145, 18.328], [5.434, 1.223, 23.388], [5.434, 5.102, 21.915], [8.128, 9.174, 15.793], [0.175, 4.457, 17.927], [7.03, 6.268, 19.215], [7.257, 0.554, 15.915], [7.184, 9.238, 21.628], [5.435, 10.352, 21.918], [8.935, 8.91, 23.439], [5.435, 3.664, 23.443], [3.643, 1.534, 19.249], [3.682, 6.513, 21.429], [9.442, 8.097, 13.0], [3.648, 8.927, 13.854], [5.261, 9.036, 16.297], [6.879, 5.027, 17.559], [3.684, 3.986, 21.628], [3.684, 7.764, 23.016], [5.428, 0.083, 19.797], [3.983, 5.169, 17.808], [7.185, 2.516, 23.016], [6.718, 7.694, 15.69], [2.214, 4.16, 17.729], [3.685, 9.236, 21.629], [0.589, 8.15, 18.98], [5.38, 3.621, 17.307], [3.887, 6.412, 19.385], [8.936, 10.351, 21.916], [0.188, 9.238, 21.629], [1.935, 5.101, 21.916], [7.184, 3.988, 21.627], [5.53, 7.666, 19.679], [7.132, 7.744, 17.814], [8.851, 5.567, 19.782], [7.171, 10.299, 17.928], [7.588, 9.913, 12.061], [8.935, 1.219, 23.389], [0.184, 6.512, 21.431], [1.998, 5.459, 19.557], [5.405, 2.573, 19.272], [5.043, 6.612, 15.032], [1.792, 2.586, 19.166], [-0.196, 5.667, 15.696], [5.433, 3.794, 15.323], [8.083, 8.675, 12.948], [1.997, 0.111, 19.824], [2.992, 7.286, 15.308], [4.472, 3.188, 14.304], [1.08, 7.053, 14.145], [2.6, 9.705, 12.907], [1.891, 5.469, 16.21], [3.658, 0.072, 15.491], [9.07, 2.261, 13.485], [6.834, 8.132, 13.696], [1.601, 2.22, 12.352], [5.494, 9.683, 12.892], [6.13, 5.577, 13.535], [4.719, 3.768, 12.851], [7.72, 4.874, 16.239], [9.397, 3.566, 17.639], [9.744, 2.108, 14.842], [6.671, 2.064, 17.193], [9.712, 6.89, 17.325], [7.737, 5.943, 15.123], [9.136, 9.088, 17.734], [1.928, 0.238, 13.926]]}, "notes_on_the_results": {"known_limit": "Where our DFT code holds a lanthanide's 4f shell in the core, it uses pslibrary's PAW files with an added f projector. That projector was set by agreement with VASP, so a repeat in VASP isn't wholly independent. "}, "run_times": ["melt and quench of 2 cells with the learned potential PET-MAD, 64 runs (171 atoms): 2,297 to 5,352 s each on 4 vCPUs (AMD EPYC, Intel Xeon).", "r²SCAN relaxation in our DFT code, 128 runs (171 atoms): 134 to 730 s each on 16 vCPUs (AMD EPYC, Intel Xeon).", "HSE06 single point in our DFT code, 4 runs (171 atoms): 404 to 484 s each on 16 vCPUs (AMD EPYC)."]}